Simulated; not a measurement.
{"property": "binding of a point defect to a dislocation", "host": "GaAs", "host_structure": "zinc-blende", "dislocation": "30° Shockley partial", "burgers_vector": "1/6⟨112⟩, 2.31 Å long", "line": "⟨110⟩", "glide_plane": "{111}", "core": "As core", "form": "glide set, with its core atoms paired along the line", "defect": "Te in place of As", "series": ["Substitutes for As, and its vacancy, at the 30° Shockley partial (As core) in GaAs, by defect", "Te in place of As at the dislocations of GaAs, by dislocation"], "definition": "The defect's energy in the perfect crystal less that at its best place found at the core, each over the same cell without it, so that a positive value means attraction. The defect is defined by the atoms added and removed, and may take any shape. The main value has the Fermi level at the middle of each method's own gap, and on each side the charge that HSE06 makes stable there, among those found. The cores' own bands keep their filling.", "cell": "A periodic cell of 576 atoms, 16.0 Å long along the line, has two straight dislocations of opposite sign, joined by a ribbon of intrinsic stacking fault. Each lies 19 Å from the nearest other, and the cell was strained to cancel its mean stress, except along the line. The two cores are chemically unlike, and can carry opposite charges, which shifts each one's electrostatic potential. One dislocation takes the defect.", "method": "Plane-wave PAW DFT in our DFT code, at 0 K, with no vibrations or spin–orbit coupling. Every run has a cutoff of 330 eV (the middle of its fade, and below the program's default for many elements), with our DFT code's larger frozen core for As, and Gaussian smearing of 0.01 eV. r²SCAN relaxed the structures, at its own lattice. The values in HSE06 and a dielectric-dependent r²SCAN hybrid (8.6% exact exchange, which is 1/ε∞ in r²SCAN) are single points on those. Each supercell's energy follows our DFT code's search for lower electronic states, magnetic ones included. The reference is a perfect supercell of 576 atoms with the same length along the line. Forces are under 0.02 eV/Å, at the k-point (¼, ¼, ¼). Charged cells have Kumagai and Oba's correction, with r²SCAN's static permittivity (a mean of 13.7), and the two cells are aligned by the potential at the atoms farthest from the cores. A charge counts only where our own test finds its carriers bound to the defect, and not spread through the cell or along a core. A carrier that only a hybrid's own relaxation would trap is missed.", "search": "At the core the learned potential PET-MAD made 62 relaxations, from unlike sites and from random leaps. At each charge of the main search another learned potential relaxed 41 starts. DFT relaxed 26 structures: the lowest of those and some sites picked for their strain or bonding, and at other charges its own lowest and some with a bond opened. The perfect crystal was searched likewise, with 3 in DFT.", "known_errors": "This kind of calculation missed its small check against measurements. In Si, r²SCAN binds neutral O 44% and neutral B 90% more strongly than measured, and neutral Au 53% more weakly, though measurements average over sites. A weaker check of sites, mostly against images of nitride alloys, passed with 9 of 10: in eight cases in GaN, AlN and diamond (four from one experiment) r²SCAN puts the solute on the observed side of the core, as its size alone would, and in GaN it picks the dislocation that gathers more Al, but not the one that gathers more Mg. Binding energies in other hosts, and the charge levels, are unchecked. In 15 repeats, a cell with 1.8 times the atoms changed r²SCAN's binding by 0.025 eV (3%) on average, and by up to 0.08 eV (20%) for a charged dopant in GaAs. In 5, a longer line changed it by 0.016 eV (1%) on average. In 29 random cases, two searches from different seeds, one twice as wide and neither with exchanges of atoms, gave main values within 0.05 eV in 25. For a vacancy and an interstitial in SiC they differed by 0.6 and 0.7 eV (19 and 66%). In 6 cases the energy at some charge differed by over 0.1 eV, so the other charges and the levels are less sure. On 67 bindings in 14 semiconductors, r²SCAN in VASP differed by 0.024 eV (2%) on average, and at most by 0.18 eV (43%), for Cu in InP. That leaves out five in which VASP ended in another spin state, and those in which it gave no value. In 58 tests of r²SCAN, PBEsol and RPBE on small cells, these settings gave forces within 0.5% of those at 600 eV with the default cores.", "doubts": ["A charged defect's binding here includes the electrostatic potential of a charged line, which depends on the distance to the other core, and in a real crystal on its screening.", "Some of these results are doubtful; see the notes after them."], "charge": {"at_the_core": -1, "in_the_perfect_crystal": 1}, "binding_energy_eV": {"r²SCAN": 0.5, "HSE06": 0.39, "dielectric-dependent r²SCAN hybrid": 0.51}, "agreement": "All find attraction. They span 0.12 eV, or 26% of their mean size.", "by_charge": {"+1": {"r²SCAN at the core": "4 Ga at 2.71–2.77 Å, 0.0 μB", "r²SCAN in the perfect crystal": "4 Ga at 2.68–2.69 Å, 0.0 μB", "binding_eV": {"r²SCAN": 0.05, "HSE06": 0.03}}, "0": {"r²SCAN at the core": "3 Ga at 2.59–2.62 Å, 1.0 μB", "r²SCAN in the perfect crystal": "leaves electrons in a band"}, "−1": {"r²SCAN at the core": "3 Ga at 2.58–2.63 Å, 0.0 μB", "r²SCAN in the perfect crystal": "leaves electrons in a band"}, "−2": {"r²SCAN at the core": "3 Ga at 2.59–2.66 Å, 1.0 μB, but not stable while the clean core is neutral, so the core itself may hold these carriers", "r²SCAN in the perfect crystal": "not calculated"}, "−3": {"r²SCAN at the core": "3 Ga at 2.57–2.65 Å, 0.0 μB, but not stable while the clean core is neutral, so the core itself may hold these carriers", "r²SCAN in the perfect crystal": "not calculated"}}, "charge_levels": {"about": "Transitions between the charges that count, in eV above the perfect crystal's valence edge, so with no shallow, hydrogen-like ones. HSE06 has only the charges that r²SCAN makes stable in or near its gap, at the core or in the crystal. The core's are given only within the window in which the clean core stays neutral, as judged by the clean array's bands and by opening a bond to trap two carriers.", "r²SCAN": {"crystal's_gap": 0.96, "in_the_perfect_crystal": "none found", "window": [0.1, 0.65], "at_the_core": {"+1/−1": 0.25}, "binding_eV_with_the_Fermi_level_at_the_window's_ends": [0.05, 0.84]}, "HSE06": {"crystal's_gap": 1.36, "in_the_perfect_crystal": "none found", "window": [0.12, 0.93], "at_the_core": {"+1/−1": 0.5}, "binding_eV_with_the_Fermi_level_at_the_window's_ends": [0.03, 0.89]}}, "by_place": {"about": "r²SCAN's binding at each unlike place that it relaxed, with the charge +1 there and in the perfect crystal. It leaves out 1 where the defect didn't hold that charge or the other dislocation changed, which may be lower.", "columns": ["x from the core's middle (Å)", "y", "the clean site's volume (% over the crystal's)", "nearest atoms", "binding (eV)"], "rows": [[-1.9, 2.4, 6.4, "4 Ga at 2.71–2.77 Å", 0.05], [-2.0, 2.5, 4.2, "4 Ga at 2.69–2.79 Å", 0.05], [9.7, 9.0, 0.1, "4 Ga at 2.68–2.69 Å", -0.01, "between the dislocations"], [1.7, 2.4, 2.7, "4 Ga at 2.65–2.83 Å", -0.01], [1.0, -4.3, -4.8, "4 Ga at 2.63–2.67 Å", -0.25], [-0.2, -1.0, 4.6, "3 Ga + 1 As at 2.64–2.80 Å", -0.34], [-0.2, -1.0, 5.3, "3 Ga + 1 As at 2.64–2.79 Å", -0.34]]}, "structures_in_r²SCAN": {"about": "Of the main states. Atoms are given in Å from the guest, with z along the line, and at the core y normal to {111}. The crystal's nearest neighbours are 2.45 Å apart. A Löwdin charge depends on its basis, and suits only a comparison of the two places.", "clean_core": {"period_ang": 8.02, "in_8.02_ang_of_line": {"rings_of_3_4_5_or_7_atoms": {"5": 3}, "atoms_without_their_four_usual_neighbours": {"As bonded to 1 As and 3 Ga": 2}}, "shortest_and_longest_bonds_ang": {"Ga–As": [2.4, 2.56], "As–As": [2.53, 2.53]}, "least_and_greatest_bond_angle_deg": [91, 124]}, "at_the_core": {"ang_from_the_core's_middle": 0.9, "side": "the extra half-plane's (compressed)", "clean_site's_Voronoi_volume_percent_over_the_crystal's": 4.6, "clean_site's_neighbours": {"As": 1, "Ga": 3}, "electron's_potential_energy_at_the_clean_site_over_the_far_atoms'_eV": -0.57, "nearest_atoms": "3 Ga at 2.58–2.63 Å", "ang_off_its_site": 0.11, "host_atoms_that_moved_over_0.3_bonds": 2, "Lowdin_charge_e": 0.15, "moment_added_to_the_cell_muB": 0.0, "charge_correction_eV": 0.06, "atoms": ["Te 0.00 0.00 0.00", "Ga -2.35 1.03 -0.28", "Ga -0.05 -2.54 -0.65", "Ga 2.18 0.98 -1.09", "As 3.28 0.11 0.99", "As 1.11 -3.25 1.36", "Ga 2.05 0.90 3.02", "As -3.36 0.12 1.74", "As -1.86 3.43 0.09", "As -2.37 -3.22 -0.49", "As -3.29 0.12 -2.36", "As -0.06 -0.08 4.05", "As 1.82 3.37 -1.51", "Ga 0.55 4.12 0.42", "Ga -0.05 -2.48 3.42", "Ga 3.37 -2.35 1.10", "As 1.06 -3.15 -2.75"]}, "in_the_perfect_crystal": {"nearest_atoms": "4 Ga at 2.68–2.69 Å", "ang_off_its_site": 0.0, "host_atoms_that_moved_over_0.3_bonds": 0, "Lowdin_charge_e": 0.3, "moment_added_to_the_cell_muB": 0.0, "charge_correction_eV": 0.06, "atoms": ["Te 0.00 0.00 0.00", "Ga -1.27 0.90 2.19", "Ga -1.27 0.90 -2.19", "Ga 2.53 0.90 0.00", "Ga 0.00 -2.69 0.00", "As 0.01 -0.01 4.05", "As 0.01 -0.01 -4.05", "As 1.18 -3.30 2.03", "As -2.35 -3.30 0.00", "As 1.18 -3.30 -2.04", "As 3.51 -0.01 -2.04", "As 3.51 -0.01 2.04", "As -3.52 -0.01 -2.02", "As -3.52 -0.01 2.02", "As -1.17 3.32 2.02", "As 2.33 3.32 0.00", "As -1.17 3.32 -2.02"]}}, "notes_on_the_results": {"doubts": ["Atoms over two bonds from the defect moved by up to 1.4 Å, so the core has shifted or been rebuilt, and the value holds for one defect in each 16 Å of line."]}, "run_times": ["r²SCAN relaxation of the host alone in the dipole's cell, with a search for lower electronic states, in our DFT code (576 atoms): 48 s on one H200.", "a search of a defect's sites and shapes, with the learned potential PET-MAD, 2 runs (576 atoms): 181 to 187 s each on 16 vCPUs (AMD EPYC).", "r²SCAN relaxation of the defect in the dipole's cell, with a search for lower electronic states, in our DFT code, 18 runs (576 atoms): 50 to 131 s each on one H100.", "relaxations with a learned potential, and not DFT, 8 runs (576 atoms): 4 to 22 s each on one shared H100.", "r²SCAN relaxation of the defect in the dipole's cell, with a search for lower electronic states, in our DFT code, 8 runs (576 atoms): 47 to 98 s each on one H200.", "r²SCAN relaxation of the host after the guest has left, in the dipole's cell, with a search for lower electronic states, in our DFT code, 5 runs (576 atoms): 59 to 79 s each on one H100.", "r²SCAN relaxation of the host after the guest has left, in the dipole's cell, with a search for lower electronic states, in our DFT code, 2 runs (576 atoms): 46 to 50 s each on one H200.", "HSE06 single point of the defect in the dipole's cell, with a search for lower electronic states, in our DFT code (576 atoms): 106 s on one H200.", "HSE06 single point of the host alone in the dipole's cell, with a search for lower electronic states, in our DFT code (576 atoms): 93 s on one H100.", "HSE06 single point of the defect in the dipole's cell, with a search for lower electronic states, in our DFT code, 2 runs (576 atoms): 114 s each on one H100.", "r²SCAN relaxation of carriers that the clean core traps, in the dipole's cell, with a search for lower electronic states, in our DFT code (576 atoms): 52 s on one H200.", "r²SCAN relaxation of carriers that the clean core traps, in the dipole's cell, with a search for lower electronic states, in our DFT code (576 atoms): 54 s on one H100.", "HSE06 single point of carriers that the clean core traps, in the dipole's cell, with a search for lower electronic states, in our DFT code (576 atoms): 89 s on one H200.", "dielectric-dependent r²SCAN hybrid single point of the defect in the dipole's cell, with a search for lower electronic states, in our DFT code (576 atoms): 139 s on one H100.", "dielectric-dependent r²SCAN hybrid single point of the host alone in the dipole's cell, with a search for lower electronic states, in our DFT code (576 atoms): 113 s on one H200.", "r²SCAN relaxation of the host alone in the perfect supercell, with a search for lower electronic states, in our DFT code (576 atoms): 41 s on one H100.", "r²SCAN relaxation of the defect in the perfect supercell, with a search for lower electronic states, in our DFT code, 2 runs (576 atoms): 46 to 58 s each on one H200.", "r²SCAN relaxation of the defect in the perfect supercell, with a search for lower electronic states, in our DFT code (576 atoms): 104 s on one H100.", "HSE06 single point of the defect in the perfect supercell, with a search for lower electronic states, in our DFT code (576 atoms): 104 s on one H200.", "HSE06 single point of the host alone in the perfect supercell, with a search for lower electronic states, in our DFT code (576 atoms): 87 s on one H200.", "dielectric-dependent r²SCAN hybrid single point of the defect in the perfect supercell, with a search for lower electronic states, in our DFT code (576 atoms): 125 s on one H200.", "dielectric-dependent r²SCAN hybrid single point of the host alone in the perfect supercell, with a search for lower electronic states, in our DFT code (576 atoms): 114 s on one H200."]}